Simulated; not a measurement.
{"formula": "YPdPb", "space_group": "P-62m", "property": "optical response and colour of a metal", "method": {"name": "r²SCAN", "program": "dft", "known_error": "In our tests on 21 metals, its reflectance near 633 nm missed the measured one by 4 percentage points in the median, but by 19 to 28 in copper, TiN and AuAl₂, and in an earlier test by 38 in VN."}, "notes": ["The spectrum is that of independent particles, without local fields or spin–orbit coupling. The free electrons' damping isn't calculated, but taken as 0.1 eV. The transitions between bands are smeared by 0.1 eV, and their lifetimes, which would smooth peaks and dips, are left out.", "A reflectance is a flat surface's at normal incidence, and the colour is that of its mirror reflection in daylight. They and ε are means over polarisations. The film is free-standing and has that mean ε, and the sunlight is AM1.5G. The sphere is far smaller than the wavelength, and a value for a range is a mean over photon energy. The dip is the lowest clear local minimum from 390 to 750 nm, and its place is only rough.", "The lowest plasmon is taken as the first energy at which ε₁ rises through zero with an ε₂ under 2, or under 5 if that zero is sharp. The strongest peak of energy loss can lie far higher. Over 8 eV ε₁ often grazes zero, so the plasmon can be many eV wide, and another zero could have counted. Its energy hasn't been tested against measurement."], "structure": {"cell": {"a": 7.817, "c": 3.851}, "sites": [["Y", "3f", 0.3974, 0, 0], ["Pd", "1a", 0, 0, 0], ["Pd", "2d", "1/3", "2/3", 0.5], ["Pb", "3g", 0.7313, 0, 0.5]], "relaxed_in": "r²SCAN", "starting_structure": "a calculated one from the Materials Project"}, "values": {"unscreened_plasma_energy_of_free_electrons_eV": 3.09, "least_unscreened_plasma_energy_over_polarisations_eV": 1.73, "polarisation_of_plasmon_and_onset": "along c", "lowest_plasmon_eV": 13.01, "interband_onset_eV": null, "reflectance_percent": {"450 nm": 49, "550 nm": 46, "633 nm": 58, "650 nm": 60}, "permittivity_at_633_nm": {"ε1": -2.0, "ε2": 21}, "dip_in_reflectance": {"wavelength_nm": 500, "reflectance_percent": 44}, "interband_ε2": {"0.5 eV": 21, "0.75 eV": 24, "1 eV": 45, "1.25 eV": 27, "1.5 eV": 23, "2 eV": 19, "3 eV": 19, "5 eV": 7.7}, "plasmonic_quality_−ε1/ε2_at_633_nm": 0.1, "colour_CIELAB": {"L*": 75, "a*": 8, "b*": 0, "C*": 8}, "sunlight_absorbed_by_an_opaque_piece_percent": 44, "daylight_through_a_10_nm_film_percent": 27, "width_of_hyperbolic_range_eV": 0.07, "absorption_of_a_small_sphere_in_water_um2_per_um3": {"400 to 700 nm": 14, "700 to 1350 nm": 3.5}, "mean_interband_ε2_from_800_to_2500_nm": 30}, "ground_state": {"method": "r²SCAN", "program": "dft", "energy_above_hull_meV_per_atom": 0, "magnetic_order": "none"}, "notes_on_the_results": {"notes": ["The free electrons' plasma energy is 3.09 eV (1.7 across c and 4.8 along c). The plasmon is given for light polarised along c, where the crystal conducts best. That polarisation's ε₁ first rises through zero at 0.65 eV, but with an ε₂ of 41 that is too damped to count as a plasmon. The lowest zero that is sharp, or has little loss, is the plasmon at 13.01 eV.", "Up to 8 eV, the mean ε₂ of the transitions between bands has local peaks of 45 at 1.0 eV and 19 at 2.9 eV. For light polarised along c, the ε₂ of the transitions between bands is already over 1 at 0.3 eV, the lowest energy that is looked at, so no onset is given. A clear window, in which it stays under 1 just above the plasmon, is looked for only where the plasmon lies under 5 eV.", "Between 0.5 and 5 eV, a small sphere of it in water absorbs with its most prominent peak at 2.14 eV, where its cross-section for each volume is 16 μm² per μm³ and ε is −2.6 + 8.2i for the polarisation that absorbs most. By 5 eV that cross-section has risen further, to 71. The sphere's plasmon needs ε₁ near −3.5 and a small ε₂.", "From 0.41 eV to 0.48 eV the crystal is hyperbolic: ε₁ is negative for one polarisation and positive for another, and in both larger in size than ε₂. The loss matters least at 0.46 eV, where ε is 26 + 25i across c and −47 + 35i along c. Its lower end is set by the positive ε₁, and just beyond it ε is 24 + 24i across c. Its upper end is set by the negative ε₁, and just beyond it ε is −33 + 34i along c."]}, "run_times": {"this_property": ["r²SCAN single point with independent-particle optics (9 atoms, 396 k-points, 88 empty bands): 43 min on 4 vCPUs (AMD EPYC)."]}}